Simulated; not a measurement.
{"formula": "EuZn13", "space_group": "Fm-3c", "property": "magnetic ground state among collinear orders", "method": {"name": "r²SCAN", "program": "dft", "known_error": "On compounds whose moments are Eu's in our tests, it told rightly whether a magnet has a net moment or is an antiferromagnet in 40 of 65, gave a net moment to 25 of the 51 antiferromagnets, and gave moments to all 6 that have no magnetic order. Its competing phases and elements may have used any of our builds. Put on one zero, their energies agreed within 0.13 meV per atom in nine of ten, but about one magnetic run in fifty ended in another state."}, "notes": ["The moments are spins alone, and a site's is that within a sphere whose radius is about 0.4 of its atom's shortest bond.", "The polarisation is averaged over about 0.1 eV.", "Eu's filled 4f levels lie too high, and can add states of one spin at the Fermi level, so the polarisation may be far too large.", "r²SCAN puts Eu's filled 4f levels too high, which narrows the gap of a compound of divalent Eu or closes it, and its volume can be 5% too small.", "r²SCAN can choose the wrong magnetic order in a metal."], "caution": "Some of these results are doubtful; see the notes after them.", "values": {"magnetic_order": "ferromagnetic", "kind_of_order_is_decided_in_this_method": true, "net_moment_μB_per_formula_unit": 7.11, "magnetisation_T": 0.38, "site_moments_μB": {"Eu": 6.89}, "spin_polarisation_at_fermi_level_percent": 20, "list_of_orders": [{"order": "parallel spins", "energy_meV_per_magnetic_atom": 0}, {"order": "spins opposed in all of the Eu–Eu pairs at 6.02 Å", "energy_meV_per_magnetic_atom": 1.0}, {"order": "spins opposed in half of the Eu–Eu pairs at 6.02 Å", "energy_meV_per_magnetic_atom": 1.5}, {"order": "spins opposed in 1/3 of the Eu–Eu pairs at 6.02 Å", "energy_meV_per_magnetic_atom": 2.0}]}, "structure": {"cell": {"a": 12.045}, "sites": [["Eu", "8a", 0.25, 0.25, 0.25], ["Zn", "8b", 0, 0, 0], ["Zn", "96i", 0, 0.1202, 0.1793]], "relaxed_in": "r²SCAN", "starting_structure": "a measured one from the Crystallography Open Database"}, "ground_state": {"method": "r²SCAN", "program": "dft", "energy_above_hull_meV_per_atom": 1}, "notes_on_the_results": {"notes": ["By their coarse meshes of k-points, the list's energies can be several meV off.", "This is the lowest state found from five collinear starts. The list's distances and energies, per Eu, are from rougher runs with fewer k-points, on the structure relaxed from parallel spins. With the full k-points, and relaxed only where that promised a gain, the best other state of short period lies 5.6 meV per Eu higher. An order that turns over less often, as with two layers up and two down, or unevenly, as with one spin in four, lies closer to parallel spins, at +4.0 meV per Eu with the full k-points, but isn't counted as the best other state. The list leaves out further states, from +3.2 up."]}}